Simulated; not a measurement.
{"formula": "AgSn4Te5", "space_group": "I4/mmm", "property": "electric field gradients and quadrupole couplings", "method": {"name": "r²SCAN+rVV10", "program": "dft", "known_error": "In our tests on 74 crystals, 83 quadrupole couplings of various elements lay typically 10% from the measured ones, and within 25% four times in five, though small ones can be far off."}, "notes": ["The gradients are for atoms at rest. Vzz is the tensor's principal value of largest size. A site's number counts its element's sites in the structure's order.", "Spin–orbit coupling is left out, which can move the gradients at and beside Sn and Te. In our tests it moved some heavy elements' by next to nothing, and Bi's in Bi₂Se₃ by over half."], "caution": "Some of these results are doubtful; see the notes after them.", "values": {"sites": {"Ag": {"Vzz_1e21_V_per_m2": 1.13, "asymmetry": 0.0, "Vzz_axis": "along c (towards a neighbouring Te)"}, "Sn1": {"Vzz_1e21_V_per_m2": -0.58, "asymmetry": 0.0}, "Sn2": {"Vzz_1e21_V_per_m2": -2.14, "asymmetry": 0.0}, "Te1": {"Vzz_1e21_V_per_m2": 19.1, "asymmetry": 0.0}, "Te2": {"Vzz_1e21_V_per_m2": -5.84, "asymmetry": 0.0}, "Te3": {"Vzz_1e21_V_per_m2": -4.56, "asymmetry": 0.0}}}, "structure": {"cell": {"a": 4.39, "c": 31.055}, "sites": [["Ag", "2a", 0, 0, 0], ["Sn", "4e", 0, 0, 0.1976], ["Sn", "4e", 0, 0, 0.4036], ["Te", "2b", 0, 0, 0.5], ["Te", "4e", 0, 0, 0.0972], ["Te", "4e", 0, 0, 0.3003]], "relaxed_in": "r²SCAN+rVV10", "starting_structure": "a calculated one from the Alexandria database"}, "ground_state": {"method": "r²SCAN+rVV10", "program": "dft", "energy_above_hull_meV_per_atom": 31, "magnetic_order": "none"}, "notes_on_the_results": {"notes": ["At Ag, a coarser mesh of k-points changes the gradient by 25%.", "By Löwdin's projections, Ag's d orbitals hold 9.89 electrons, and dxy + dx²−y² − (dxz + dyz)/2 − dz² is 0.00, with z along the axis of Vzz. These counts move charge from anions to cations, so they compare only between sites with like neighbours, and to about 0.03 electron. A positive imbalance makes Vzz more positive, but uneven p orbitals, which aren't counted, often outweigh it.", "At Sn1, Sn2, Te1, Te2 and Te3, a coarser mesh of k-points may change the gradient by up to a quarter, or by 0.04 × 10²¹ V/m² where it is small."]}, "run_times": {"this_property": ["r²SCAN+rVV10 single point with electric field gradients, 2 runs (10 atoms): 11 s (675 k-points) and 24 s (1,323 k-points) on 16 vCPUs (AMD EPYC).", "r²SCAN+rVV10 single point (10 atoms, 288 k-points): 26 s on 4 vCPUs (AMD EPYC).", "Together these used 11 vCPU-minutes."]}}